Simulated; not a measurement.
{"formula": "BaRe2O8·H2O", "space_group": "P-1", "property": "surface energy and band edges", "of": {"face": "(1 0 0)", "termination": "H, with O at 0.51 Å and O2H at 1.04 Å beneath it as cut"}, "method": {"name": "r²SCAN on a slab", "program": "dft"}, "notes": ["The cut isn't flat, but goes round some atoms.", "The slab is bare and stoichiometric. A learned potential (PET-OMat) chose its cut and starting positions, from which r²SCAN relaxed it.", "The values leave out spin–orbit coupling.", "The remaining notes are on the crystal's structure and ground state.", "The gap in r²SCAN is typically 20 to 30% too narrow, by our tests."], "caution": "Some of these results are doubtful; see the notes after them.", "values": {"surface_energy_J_per_m2": null, "ionisation_energy_eV": null, "electron_affinity_eV": null}, "structure": {"cell": {"a": 7.324, "b": 7.461, "c": 15.476, "alpha": 90.22, "beta": 95.51, "gamma": 91.1}, "sites": [["Ba", "2i", 0.2234, 0.3026, 0.3633], ["Ba", "2i", 0.2273, 0.6716, 0.8625], ["Re", "2i", 0.2322, 0.7925, 0.4945], ["Re", "2i", 0.2372, 0.1924, 0.9863], ["Re", "2i", 0.273, 0.6329, 0.1457], ["Re", "2i", 0.3179, 0.3465, 0.6499], ["O", "2i", 0.0116, 0.915, 0.7549], ["O", "2i", 0.0795, 0.861, 0.5659], ["O", "2i", 0.0802, 0.162, 0.0617], ["O", "2i", 0.1255, 0.6296, 0.4269], ["O", "2i", 0.1413, 0.3212, 0.9014], ["O", "2i", 0.1518, 0.4743, 0.201], ["O", "2i", 0.1973, 0.5161, 0.6948], ["O", "2i", 0.2059, 0.6144, 0.0364], ["O", "2i", 0.248, 0.3231, 0.5413], ["O", "2i", 0.2392, 0.8498, 0.1803], ["O", "2i", 0.2796, 0.1427, 0.6994], ["O", "2i", 0.2986, -0.0107, 0.9453], ["O", "2i", 0.3013, 0.9706, 0.4335], ["O", "2i", 0.42, 0.7036, 0.5547], ["O", "2i", 0.4309, 0.2966, 0.0373], ["O", "2i", 0.4492, 0.6058, 0.3396], ["O", "2i", 0.4954, 0.4085, 0.8389], ["O", "2i", 0.4842, 0.1434, 0.2437], ["H", "2i", 0.0589, 0.0067, 0.2108], ["H", "2i", 0.0909, 0.9967, 0.7255], ["H", "2i", 0.4043, 0.0629, 0.207], ["H", "2i", 0.4375, 0.9409, 0.723]], "relaxed_in": "r²SCAN", "starting_structure": "a measured one from the Crystallography Open Database", "slab": {"atoms": 112, "thickness_A": 14.6, "surface_cell": {"a": 7.46, "b": 15.48, "gamma": 90.2}}}, "ground_state": {"method": "r²SCAN", "program": "dft", "energy_above_hull_meV_per_atom": 0, "magnetic_order": "none"}, "notes_on_the_results": {"notes": ["More than 3.5 Å below the face, neighbouring atoms move 0.5 Å against each other as the slab relaxes, so it may no longer be a piece of this crystal. So its figures are unreliable, and none is given as a value.", "The cut breaks 6.9 Ba–O (2.83 to 3.04 Å) bonds per nm², besides 1.7 Ba–O (3.43 Å) contacts and 1.7 H···O (1.87 Å) hydrogen bonds, for the two new faces together."], "on_the_method": {"known_error": "None applies, since it gives no value."}}, "run_times": {"this_property": ["The learned potential PET-OMat, first guess at the structure, which DFT may not use (56 atoms): 22 s on 4 vCPUs (AMD EPYC).", "The learned potential PET-OMat, screening and relaxations of candidate slabs, 4 runs: from 6.5 min (at most 128 atoms, 1 face) to 25 min (at most 128 atoms, 11 faces) on 16 vCPUs (AMD EPYC), summing to 47 min.", "r²SCAN relaxation in a fixed cell, 7 runs (cell with vacuum): from 83 s (56 atoms, 9 k-points, 10 steps) to 5.6 min (112 atoms, 6 k-points, 9 steps) on 16 vCPUs (Intel Xeon), summing to 23 min.", "r²SCAN single point, 15 runs: from 16 s (56 atoms, 4 k-points, cell with vacuum) to 2.2 min (168 atoms, 6 k-points, cell with vacuum) on 16 vCPUs (Intel Xeon), summing to 15 min.", "r²SCAN single point with band energies, 5 runs: from 12 s (56 atoms, 9 k-points, bands at 1 k-point) to 4.0 min (112 atoms, 9 k-points, bands at 20 k-points, cell with vacuum) on 16 vCPUs, summing to 10 min.", "HSE06 single point with band energies (56 atoms, 9 k-points, bands at 4 k-points): 66 s on 32 vCPUs (Intel Xeon).", "HSE06 single point, 3 runs (cell with vacuum): from 76 s (56 atoms, 4 k-points) to 3.2 min (112 atoms, 2 k-points) on 16 vCPUs (Intel Xeon), summing to 6.1 min.", "Together these used 27 vCPU-hours.", "These runs were for 4 cuts of its faces together."]}}